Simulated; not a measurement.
{"formula": "C14H13AgF6N5P", "space_group": "P-1", "property": "band gap under pressure", "method": {"name": "r²SCAN+rVV10, from cells of slightly less and more volume with the shape and atoms relaxed, at 0 K", "program": "dft", "known_error": "In our tests of r²SCAN on nine mostly stiff crystals without moments, the gap's dE/d ln V was on average 1.0 eV from the measured one and its dE/dP 7 meV per GPa, though a soft crystal's error per GPa can be many times that."}, "notes": ["Its molecules, chains or layers are only weakly bound to one another, so the modulus, and any slope per GPa, is rough.", "The remaining notes are on the crystal's structure and ground state.", "r²SCAN+rVV10 puts Cu's and Ag's filled d levels too high, so such a compound's gap is typically 0.6 to 1.1 eV too narrow, and can close."], "values": {"gap_slope_with_pressure_meV_per_GPa": -104, "gap_slope_with_log_volume_eV": 1.6, "least_direct_gap_slope_with_log_volume_eV": 1.47, "hydrostatic_bulk_modulus_GPa": 15.5}, "structure": {"cell": {"a": 7.744, "b": 10.187, "c": 11.397, "alpha": 75.28, "beta": 70.71, "gamma": 80.02}, "sites": [["Ag", "2i", 0.1849, 0.4195, 0.5037], ["C", "2i", 0.0474, 0.3452, 0.0844], ["C", "2i", 0.0915, 0.2761, 0.2005], ["C", "2i", 0.1089, 0.1341, 0.2365], ["C", "2i", 0.1152, 0.3504, 0.2805], ["C", "2i", 0.1443, 0.0732, 0.3507], ["C", "2i", 0.1619, 0.1546, 0.4258], ["C", "2i", 0.1656, 0.7245, 0.2247], ["C", "2i", 0.2106, 0.8102, 0.0992], ["C", "2i", 0.3173, 0.6693, 0.5397], ["C", "2i", 0.3343, 0.4802, 0.6986], ["C", "2i", 0.3793, 0.7492, 0.5966], ["C", "2i", 0.3994, 0.5527, 0.7613], ["C", "2i", 0.4191, 0.6913, 0.7097], ["C", "2i", 0.4387, 0.4806, 0.8782], ["P", "2i", 0.3561, 0.0646, 0.7859], ["N", "2i", 0.022, 0.4763, 0.0561], ["N", "2i", 0.1303, 0.6554, 0.3254], ["N", "2i", 0.1483, 0.2916, 0.3905], ["N", "2i", 0.2926, 0.5372, 0.5908], ["N", "2i", 0.4853, 0.5435, 0.946], ["H", "2i", 0.0347, 0.2834, 0.0227], ["H", "2i", 0.0945, 0.0736, 0.1753], ["H", "2i", 0.0862, 0.8687, 0.0816], ["H", "2i", 0.106, 0.4605, 0.2546], ["H", "2i", 0.162, 0.9634, 0.3806], ["H", "2i", 0.1908, 0.1116, 0.5156], ["H", "2i", 0.2739, 0.7475, 0.0282], ["H", "2i", 0.2854, 0.7104, 0.451], ["H", "2i", 0.3088, 0.8797, 0.0905], ["H", "2i", 0.314, 0.3734, 0.7368], ["H", "2i", 0.397, 0.8552, 0.5519], ["H", "2i", 0.4255, 0.3709, 0.908], ["H", "2i", 0.4656, 0.7512, 0.7576], ["F", "2i", 0.1975, 0.9626, 0.828], ["F", "2i", 0.2318, 0.1815, 0.7139], ["F", "2i", 0.259, 0.122, 0.9151], ["F", "2i", 0.4512, 0.01, 0.6555], ["F", "2i", 0.4792, 0.9489, 0.8568], ["F", "2i", 0.4862, 0.8321, 0.2563]], "relaxed_in": "r²SCAN+rVV10", "starting_structure": "a measured one from the Crystallography Open Database"}, "ground_state": {"method": "r²SCAN+rVV10", "program": "dft", "energy_above_hull_meV_per_atom": 258, "band_gap_eV": 2.08, "magnetic_order": "none"}, "notes_on_the_results": {"notes": ["With 2% less and more volume (steps of 0.02 in ln V), and the shape and atoms relaxed, the pressure changes by +0.34 and −0.28 GPa, which is a bulk modulus of 15.5 GPa. Each 1% of volume changes a by 0.29%, b by 0.43% and c by 0.12%, and the angles too.", "The r²SCAN+rVV10 gap changes by −33 meV when squeezed and by +31 meV when stretched, so dE/d ln V is 1.60 eV and dE/dP is −103.6 meV per GPa.", "The least direct gap changes by −30 meV when squeezed and by +28 meV when stretched, so its dE/d ln V is 1.47 eV and its dE/dP is −95.1 meV per GPa."]}, "run_times": {"this_property": ["r²SCAN+rVV10 relaxation in a fixed cell, 11 runs (80 atoms, 60 k-points): from 31 s (1 step) to 8.2 min (12 steps) on 16 vCPUs, summing to 34 min.", "r²SCAN+rVV10 single point with band energies, 3 runs (80 atoms, 12 k-points, bands at 29 k-points): 16 to 26 s each on 16 vCPUs, summing to 67 s.", "Together these used 9.3 vCPU-hours."]}}